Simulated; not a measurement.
{"formula": "YFe2O4", "space_group": "R-3m", "property": "relaxed structure and formation energy", "method": {"name": "r²SCAN", "program": "dft", "known_error": "On oxides and halides in our tests, it missed measured formation enthalpies by 0.07 eV per atom and volumes by 1% on average. Its competing phases and elements may have used one too. Put on one zero, their energies agreed within 0.13 meV per atom in nine of ten, but about one magnetic run in fifty ended in another state."}, "notes": ["A learned potential took the relaxation's first steps, and DFT finished it. No distortion of lower symmetry was looked for, except any that an order of spins or orbitals brings, so the crystal may be unstable against one.", "The hull is built from a list of measured and predicted phases of these elements, in the same method. Most of those were relaxed by a learned potential and then loosely by DFT, which in a few left the potential's cell as it was.", "In our tests the cohesive energies of 22 transition metals missed by 0.4 eV per atom on average, and a compound carries its elements' errors in proportion.", "A label such as O1 counts that element's sites, in the structure's order.", "Without a U, r²SCAN can turn an insulating oxide or halide with moments into a metal.", "r²SCAN can give a metal moments that are too large, or that the real one lacks, and can choose the wrong order.", "r²SCAN puts the magnetic metals Cr, Fe and Co too low in energy beside many of their compounds, so this crystal's energy above the hull may be too high."], "caution": "Some of these results are doubtful; see the notes after them.", "structure": {"cell": {"a": 3.483, "c": 24.701}, "sites": [["Y", "3a", 0, 0, 0], ["Fe", "6c", 0, 0, 0.2119], ["O", "6c", 0, 0, 0.1272], ["O", "6c", 0, 0, 0.2909]], "relaxed_in": "r²SCAN", "before_relaxation": {"source": "a calculated one from the Materials Project", "space_group": "R-3m", "cell": {"a": 3.501, "c": 24.588}, "sites": [["Y", "3a", 0, 0, 0], ["Fe", "6c", 0, 0, 0.2122], ["O", "6c", 0, 0, 0.1272], ["O", "6c", 0, 0, 0.2913]]}}, "values": {"formation_energy_eV_per_atom": -2.36, "energy_above_hull_meV_per_atom": 65, "cohesive_energy_eV_per_atom": 5.91, "band_gap_eV": 0.0, "states_at_fermi_level_per_eV_per_atom": 0.16, "unenhanced_sommerfeld_coefficient_mJ_per_K2_per_mol_of_atoms": 0.37, "density_g_per_cm3": 5.08, "volume_Å3_per_atom": 12.36, "magnetic_order": "antiferromagnetic", "kind_of_order_is_decided_in_this_method": false, "net_moment_μB_per_formula_unit": 0.0, "dimensions_of_bonding": 3, "is_polar": false, "nearest_neighbours_Å": {"Fe–O": 1.95, "Y–O": 2.27}, "neighbours": {"Y": "6 O at 2.27 Å [YO₆ octahedron, angles 80 to 100°]", "Fe": "5 O (1 at 1.95, 3 at 2.02 and 1 at 2.09 Å) [FeO₅ trigonal bipyramid]", "O1": "4 Fe (3 at 2.02 and 1 at 2.09 Å)", "O2": "1 Fe at 1.95 Å and 3 Y at 2.27 Å"}, "shortest_distances_of_other_pairs_Å": {"Fe–Fe": 3.01, "Y–Y": 3.48, "Y–Fe": 3.61}, "lowest_mixture_of_other_formulas": [{"formula": "Y3Fe5O12", "space_group": "Ia-3d", "share_of_atoms": 0.952, "formation_energy_eV_per_atom": -2.546, "structure_is_from": "the Materials Project"}, {"formula": "Fe", "share_of_atoms": 0.048}], "energy_above_that_mixture_meV_per_atom": 65}, "notes_on_the_results": {"notes": ["The states at the Fermi level are averaged over about 0.1 eV. Its bands overlap so little that this average may be what gives it most of them, so they and the Sommerfeld coefficient are only rough.", "Through its 6 O, Y shares edges with 6 Y, and corners with 6 Fe. Through its 5 O, Fe shares edges with 3 Fe, and corners with 3 Y and 6 Fe (Fe–O–Fe 119°).", "The formation energy is relative to hcp Y (ferromagnetic in r²SCAN, unlike the real metal; the moments lower that metal by about 40 meV per Y atom), ferromagnetic bcc Fe and O₂ molecules.", "Another structure of this formula, one from the Materials Project in space group C2/m, is level with the crystal, and has nearly the same volume.", "The magnetic order is undecided, since the states that were compared may fill their orbitals differently.", "In its magnetic order, a distortion strains the crystal by up to 0.9% and shifts atoms by up to 0.07 Å, which is averaged out in the structure that is given.", "It has no gap, as the valence and conduction bands overlap, by at least 0.09 eV."]}, "run_times": {"relaxation_and_ground_state": ["r²SCAN single point, 7 runs: from 6 s (7 atoms, 432 k-points, light settings) to 17 s (14 atoms, 196 k-points, spin-polarised, light settings) on 4 vCPUs (AMD EPYC), summing to 76 s.", "r²SCAN single point, 9 runs (spin-polarised): from 9 s (14 atoms, 196 k-points, light settings) to 46 s (28 atoms, 288 k-points) on 16 vCPUs (AMD EPYC), summing to 2.6 min.", "r²SCAN relaxation, 4 runs (spin-polarised): from 12 s (7 atoms, 512 k-points, 6 steps) to 30 s (28 atoms, 60 k-points, 6 steps) on 16 vCPUs (AMD EPYC), summing to 82 s.", "r²SCAN single point, 2 runs (spin-polarised, light settings): 12 s (14 atoms, 196 k-points) and 32 s (7 atoms, 432 k-points) on 4 vCPUs (AMD EPYC).", "r²SCAN single point with band energies, 3 runs (14 atoms, 576 k-points, spin-polarised): from 21 s (bands at 10 k-points) to 43 s (bands at 351 k-points) on 16 vCPUs (AMD EPYC), summing to 93 s.", "Together these used 96 vCPU-minutes."]}}